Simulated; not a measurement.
{"formula": "Np3Se4", "space_group": "I-43d", "property": "a calculation that gave no result", "of": {"calculation": "a Mössbauer calculation", "settings": {"element": "Np"}}, "method": {"name": "a Mössbauer calculation, for the crystal as relaxed in r²SCAN", "program": "dft"}, "notes": ["The remaining notes are on the crystal's structure and ground state.", "A partly filled 5f shell has several states in r²SCAN, and a calculation can end in one that is up to 0.1 eV per atom above the lowest, with another gap and another ranking of the magnetic orders. In our tests, r²SCAN's volumes for metals with moments on uranium, plutonium or americium ran from 6% too small to 15% too large.", "The ground state's moments on neptunium are the spins alone, without the orbital moments that spin–orbit coupling brings. The real moments on neptunium, and their order, may be quite different, and in many such metals they vanish.", "DFT can miss strong correlation in the 5f bands of neptunium, so the real states at the Fermi level may be quite different.", "r²SCAN can give a metal moments that are too large, or that the real one lacks, and can choose the wrong order."], "caution": "The crystal's structure or ground state is in some doubt; see the notes after the results.", "structure": {"cell": {"a": 8.887}, "sites": [["Np", "12a", 0.375, 0, 0.25], ["Se", "16c", 0.0747, 0.0747, 0.0747]], "relaxed_in": "r²SCAN", "starting_structure": "a measured one from the Crystallography Open Database"}, "ground_state": {"method": "r²SCAN", "program": "dft", "energy_above_hull_meV_per_atom": 16, "magnetic_order": "ferromagnetic", "kind_of_order_is_decided_in_this_method": false}, "notes_on_the_results": {"notes": ["It was stopped before it finished.", "The remaining notes are on the crystal's structure and ground state.", "The magnetic order is undecided, since an order that lay near or below parallel spins in rougher runs has no final run on this structure.", "Relaxing the crystal in its magnetic order failed or led to another order, so its structure is not its own minimum.", "A distortion to a lower symmetry shifts atoms by up to 0.06 Å, which is averaged out in the structure that is given."]}, "run_times": {"this_calculation": ["r²SCAN single point with electric field gradients, with its SCF unconverged, 2 runs (14 atoms, 500 k-points, spin-polarised, 800 eV cutoff): 33 to 49 min each on 32 vCPUs (AMD EPYC).", "r²SCAN single point with electric field gradients, with its SCF unconverged, 2 runs (14 atoms, 256 k-points, spin-polarised, 800 eV cutoff): 39 to 66 min each on 16 vCPUs (AMD EPYC).", "r²SCAN single point with electric field gradients, out of memory (14 atoms, 500 k-points, spin-polarised, 800 eV cutoff): 4 s on 32 vCPUs (Intel Xeon).", "Together these used 72 vCPU-hours."]}}